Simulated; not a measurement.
{"title": "Selective deposition: Ru(tmm)(CO)₃ [tricarbonyl(trimethylenemethane)ruthenium] on a layer of the inhibitor BuPO₃H₂ [butylphosphonic acid] on a disordered RuO₂ layer on Ru(0001), with 3.8 OH per nm² (a model of ruthenium's native oxide)", "layer": {"each_molecule_binds_by": "BuPO₃H₂ + OH* → PC₄H₁₀O₃* + H₂O", "molecules_in_the_full_cell": 6, "molecules_per_nm2": 3.8, "note": "The layer is taken as given here, whether or not it would form and last at a process's temperature. Its groups differ in their H atoms, and by their shortest bonds the cell has 2 PC₄H₁₁O₃, 2 PC₄H₁₀O₃ and 2 PC₄H₉O₃."}, "notation": "A star marks what is bound to the surface, and an inhibitor's group is written as its formula in square brackets.", "series": [{"series": "Selective deposition: Ru(tmm)(CO)₃ [tricarbonyl(trimethylenemethane)ruthenium] on a layer of BuPO₃H₂ [butylphosphonic acid] on each surface", "what_changes": "the surface"}, {"series": "Selective deposition: each precursor on a layer of BuPO₃H₂ [butylphosphonic acid] on a disordered RuO₂ layer on Ru(0001), with 3.8 OH per nm² (a model of ruthenium's native oxide)", "what_changes": "the precursor"}, {"series": "Selective deposition: Ru(tmm)(CO)₃ [tricarbonyl(trimethylenemethane)ruthenium] on a layer of each inhibitor on a disordered RuO₂ layer on Ru(0001), with 3.8 OH per nm² (a model of ruthenium's native oxide)", "what_changes": "the inhibitor"}], "method": {"slab": "The slab has 3 atomic layers of the metal, of which the lowest is held at the bulk's places, under 16 formula units of RuO₂ that a learned potential cooled from 1400 K. r²SCAN+rVV10 chose the places of three split water molecules, and then relaxed shaken forms and the potential's annealed ones, until 60 further shakes gained under 0.02 eV. Learned potentials proposed the layer's packing. For this record DFT relaxed all but the 25 held atoms of the slab's 228 (Ru₉₁P₆C₂₄H₆₀O₄₇), in a periodic cell of 13.49 by 13.49 Å at 120° (1.57 nm²) that is 32.5 Å high. Those atoms and that height are the full layer's.", "dft": "Plane-wave PAW DFT, with a cutoff of 540 eV (around which the plane waves fade out), the single k-point (0.25, 0.25), Gaussian smearing of 0.2 eV and a dipole correction. Each gas is one molecule in a box, at the same cutoff. Structures were converged on r²SCAN+rVV10's own forces, to 0.05 eV/Å, or at worst 0.1, unless a doubt says otherwise, by our optimiser, in which a learned potential only chooses the next point. Each energy is then a single point with a search for lower electronic states, magnetic ones included. The values in optB88-vdW and rev-vdW-DF2 are such single points on r²SCAN+rVV10's structures, and not those methods' own minima or saddles.", "search": "The structures were proposed by the potential PET-MAD (PET-MAD-S 1.6, learned from r²SCAN without spin), with D3(BJ) added. For binding, the whole precursor was dropped on the layer from up to 24 starts, and the lowest were briefly annealed with the layer. A reaction's own start counts as bound too, unless the potential's way in to it has a hump that would hinder it. A lower start behind such a hump is noted, or listed as a reaction if it binds by over 1.8 eV. Each search's energies count from the lowest, in DFT, of a few forms of the layer alone, among them any lower one that it had itself made. These reactions were searched, unless a note says otherwise: the sort that is fastest on the clean face and up to two others, at the roomiest places that the layer leaves, and the likeliest of a few sorts of attack on the inhibitor. For each, the precursor was lowered into the layer from up to 24 starts, held with its bonds half made, and annealed. The lowest structures were climbed to saddles, or scanned along those bonds. Where the top was low, the precursor was also drawn back out by stages, to look for a higher point on its way in. DFT then converged the best path's top and its products, but didn't follow the path between them. A saddle has a negative curvature in DFT along the reacting bonds, and may have soft unstable motions besides. Where none was reached, the top is a structure that springs held, without the springs' energy, which can lie above or below the true saddle. Where the way in has a top too, the values are for the one whose free energy at 500 K is estimated to be higher, and each rate takes whichever is higher by its own method and temperature. A second learned potential also annealed some of the best structures, and its structure is used where DFT found that clearly lower. A lower pose or path, or another reaction altogether, may exist.", "warnings": "The optimiser's points go through the program's interface for dynamics, which can warn of a trajectory's energy whenever the search jumps to an unrelated structure. A real change of electronic state at a given structure shows against its single point, and is then listed as a doubt.", "states": "All of these are r²SCAN+rVV10's, unless a key names another method. An atom's number is its place in the cell, and a bonded neighbour is any atom within about 1.3 times the sum of the covalent radii, which at a saddle can be a mere contact. Energies count from the surface before the step, with any arriving gas far away. Atoms' moments are Hirshfeld's. The dipole is the whole cell's, and is positive where its positive end is on top. The room above a site is the mean distance to the inhibitors' nearest heavy atom from points 1.5, 3 and 4.5 Å above it, each counted up to 6 Å. Positions are those of the precursor and the atoms that hold it, with the vacuum along +z.", "rates": "Rates are by transition-state theory, from each named method's energies on r²SCAN+rVV10's structures, with a value for each temperature. The spread is the range of the methods' logarithms. rev-vdW-DF2 and optB88-vdW are close kin, so their agreement shows little. Gases are ideal, with their translation, rigid rotation, symmetry number and spin. Estimated vibrations come from a rule of ours, which turns a gas's rigid motions into soft vibrations and is fitted to calculated ones, so their prefactors are only typical ones. On 919 calculated states, most of them outside that fit, it misses the free energy's thermal part by 12% on average (about 13-fold in a rate at 280 °C), and by far more with bulky ligands, so it's shifted to match a like calculated state where there is one. For a bulky precursor that is bonded or reacting on an insulator's layer, that shift instead comes from fits of ours to how tightly its structure is held, made on about 4,000 calculated states. With each face left out in turn, they miss those states' thermal part by 5% on average (about threefold in a rate at 250 °C). They're less sure in the most crowded states, and at a top that is no saddle. On a conductor's layer the same fits are used, and are less sure, since they were made on insulators. They're corrected there by half of their mean miss on the clean face, for that precursor or else for others. Every site is taken to cover 0.2 nm², to match the calculated one, to ignore its neighbours and to trap each molecule that strikes it while it's empty. Desorption follows from that by detailed balance. “At once” marks a constant over kT/h, about 10¹³ s⁻¹, where this theory fails and no spread is given. A reaction's rate is how fast an unreacted site is converted for good, if that were its only reaction. A product can fall back until its by-product leaves, or until a further step uses it up, which is assumed to take a second. Only the time that a site spends unreacted is counted, so a rate can exceed that step's. The rate includes the wait for a molecule, so it can't exceed the collisions, and methods that all reach that limit may still differ on the barrier. Tunnelling, other conformers and a weakly bound molecule's free gliding are left out, so the spread isn't the whole error. These are single steps on an ideal face, and not rates of growth."}, "known_errors": ["This method's transition states missed our check against measurements: r²SCAN+rVV10 put 18 of 19, mostly of small molecules on silicon and metals, lower against the gas than experiments do, and was off by 0.38 eV on average (76% of their mean size, or 3.7 decades in a rate at 250 °C), and rev-vdW-DF2 by 0.30 eV (59%). A second check judged r²SCAN+rVV10's mean errors by pass marks that we fixed beforehand. Its measurements are mostly of small molecules, and its desorptions mostly of weakly bound ones, near 200 K. The 55 free-energy barriers to desorption from metals were 22% off, mostly too high, which passes, but is no better than guessing one value for all (rev-vdW-DF2 was 30% off, mostly too low, and misses). Without Au and Ag r²SCAN+rVV10's error is 32%, which would miss. The 31 on bare oxides and graphite were 18% off, which passes (rev-vdW-DF2 was 29% off, and misses). The 20 prefactors of desorption were 1.5 decades off, mostly too high, which only just passes, but is no better than guessing one value for all. The 16 free-energy barriers to a first reaction on metals were 26% off, mostly too low, which misses (rev-vdW-DF2 was 26% off, mostly too low, and misses). The 14 free-energy barriers to a layer's decomposition on metals were 51% off, mostly too high, which misses, and is no better than guessing one value for all (rev-vdW-DF2 was 50% off, and misses). The worst was four times too high, in a perfect layer that left its fragments no free site, and 3 more layers gave no value. The 10 chances that a precursor reacts at a collision were 4.2 decades off, too high in 8, which misses, and is no better than guessing one value for all (rev-vdW-DF2 was 4.0 decades off, too high in 8, and misses). About half of those references are our estimates from the dose that saturates a face, whereas the calculation is for its best site. The 12 chances that H₂ or CH₄ reacts at a collision with a metal were 1.6 decades off, too high in 12, which passes (rev-vdW-DF2 was 1.0 decades off, too high in 10, and passes). The 43 full layers' densities were 27% off, which misses. On metals the outcome was right for 42 of 43 molecules that react on heating, and 18 of 27 that leave whole, which misses. Another 5 of its slowest cases hadn't ended. No rate was checked for a precursor of Mo, Ru or Hf, on a native oxide, or for any precursor on a layer.", "The layer is one packing in a small periodic cell, on an ideal slab, and a missing molecule repeats in every cell. A real layer has a range of gaps, and boundaries and dirt, and can spread aside to make room. A co-reactant can also change it, as by hydrolysing a silane's remaining ligands. So these numbers don't say whether a real film grows. No barrier in a layer has been checked against a measurement.", "Forty cases on layers were searched again, from another seed and with twice the effort. In r²SCAN+rVV10, 76 bound states moved by 0.06 eV on average (5% of the binding), and three were lower by 0.2 to 0.9 eV. 126 reactions' tops moved by 0.15 eV (13% of their mean distance from the gas's level): 12 were lower by 0.2 to 1.3 eV, and 14 higher by 0.2 to 1.0. So the fastest rate at 250 °C moved over a hundredfold on 17 of 75 faces. Both searches share their potentials and their rules for sites, and can miss the same path.", "Outside the rates, energies are electronic ones, extrapolated to no smearing, with no zero-point, thermal or entropy terms and no spin–orbit coupling. They hold for this slab and coverage, and the slab's size wasn't varied for this case.", "These are calculated steps on ideal slabs, and no forecast of whether or where a film grows, even where the methods agree. A rule that we built on such steps called 22 of 50 published cases of selective deposition rightly (44%), where always saying “no selectivity” gets 25."], "on_the_full_layer": {"the_layer_alone": {"room_above_the_roomiest_site_Å": 2.3, "moments_muB": {"cell": -3.8}, "work_function_eV": 5.04, "cell's_moment_by_method_muB": {"r²SCAN+rVV10": 3.8, "rev-vdW-DF2": 0.0, "optB88-vdW": 0.0}, "dipole_e_Å": 0.2}, "binding": {"value": {"quantity": "adsorption energy of the whole precursor, which is negative where it binds", "eV": {"r²SCAN+rVV10": -0.73, "optB88-vdW": -0.87, "rev-vdW-DF2": -0.58}, "agreement": "The slab's 3 methods with dispersion agree on the sign, and span 0.29 eV, or 40% of r²SCAN+rVV10's value."}, "held_by": "no bond or hydrogen bond, going by distances", "shortest_distances_Å": {"its H to an inhibitor's O": 2.29}, "height_of_its_Ru_above_the_undisturbed_layer's_highest_heavy_atom_Å": 1.1, "bader_charge_of_the_bound_molecule_e": -0.01, "notes": ["In optB88-vdW the atoms' moments differ much from r²SCAN+rVV10's in the bound precursor and the layer alone.", "In rev-vdW-DF2 the atoms' moments differ much from r²SCAN+rVV10's in the bound precursor and the layer alone."]}, "reactions": [{"sort": "loss of its CO to the gas", "equation": "Ru(tmm)(CO)₃ → Ru(tmm)(CO)₂* + CO"}, {"sort": "an attack at a lone pair of the inhibitor's O", "equation": "[C₄H₁₁O₃P]* + Ru(tmm)(CO)₃ → [C₄H₁₁O₃P]Ru(tmm)(CO)₂* + CO", "outcome": "DFT converged a saddle, which in the learned potential leads from the whole precursor to the products. On the way in between the inhibitors, the potential found no hump that lay above both its own top of the reaction and a level 1.1 eV under the gas.", "values": [{"quantity": "energy of the saddle, from the layer and the gas apart", "eV": {"r²SCAN+rVV10": 0.99, "optB88-vdW": 0.96, "rev-vdW-DF2": 1.44}, "agreement": "The slab's 3 methods with dispersion agree on the sign, and span 0.48 eV, or 48% of r²SCAN+rVV10's value."}, {"quantity": "barrier, from the bound precursor to the saddle", "eV": {"r²SCAN+rVV10": 1.71, "optB88-vdW": 1.83, "rev-vdW-DF2": 2.02}, "agreement": "The slab's 3 methods with dispersion span 0.31 eV, or 18% of r²SCAN+rVV10's value."}, {"quantity": "reaction energy with all the products on the surface, from the layer and the gas apart", "eV": {"r²SCAN+rVV10": 0.38, "optB88-vdW": 0.35, "rev-vdW-DF2": 0.82}, "agreement": "The slab's 3 methods with dispersion agree on the sign, and span 0.47 eV, or 124% of r²SCAN+rVV10's value."}, {"quantity": "reaction energy with its last product in the gas, from the layer and the gas apart", "eV": {"r²SCAN+rVV10": 0.77, "optB88-vdW": 0.77, "rev-vdW-DF2": 1.16}, "agreement": "The slab's 3 methods with dispersion agree on the sign, and span 0.39 eV, or 51% of r²SCAN+rVV10's value."}], "notes": ["In optB88-vdW the atoms' moments differ much from r²SCAN+rVV10's in the reaction's top, the products on the surface, the surface without what leaves and the layer alone.", "In rev-vdW-DF2 the atoms' moments differ much from r²SCAN+rVV10's in the reaction's top, the products on the surface, the surface without what leaves and the layer alone."], "states": [{"state": "the reaction's top", "energy_eV": 0.99, "lengths_Å": {"Ru229–O164": 2.69, "Ru229–C240": 2.93}, "height_of_its_Ru_above_the_undisturbed_layer's_highest_heavy_atom_Å": 0.0, "bonded_neighbours_Å": {"O164": "H192 1.07, P161 1.56", "Ru229": "C244 1.87, C242 1.88, C231 2.08, C233 2.13, C232 2.25, C230 2.31", "C240": "O241 1.13"}, "bader_charges_e": {"O164": -1.48, "Ru229": 0.88, "C240": 1.17}, "moments_muB": {"cell": -2.91, "O164": 0.0, "Ru229": 0.0, "C240": 0.0}, "work_function_eV": 5.33, "dipole_e_Å": -0.06}, {"state": "the products on the surface", "energy_eV": 0.38, "lengths_Å": {"Ru229–O164": 2.26, "Ru229–C240": 5.62}, "height_of_its_Ru_above_the_undisturbed_layer's_highest_heavy_atom_Å": -0.5, "bonded_neighbours_Å": {"O164": "P161 1.54, Ru229 2.26", "Ru229": "C242 1.87, C244 1.88, C231 2.07, C233 2.16, C230 2.26, C232 2.26, O164 2.26", "C240": "O241 1.13"}, "bader_charges_e": {"O164": -1.48, "Ru229": 0.95, "C240": 1.21}, "moments_muB": {"cell": -3.0, "O164": 0.0, "Ru229": 0.0, "C240": 0.0}, "work_function_eV": 5.39, "dipole_e_Å": -0.11}, {"state": "the surface without what leaves", "energy_eV": 0.77, "lengths_Å": {"Ru229–O164": 2.26}, "height_of_its_Ru_above_the_undisturbed_layer's_highest_heavy_atom_Å": -0.5, "bonded_neighbours_Å": {"O164": "P161 1.54, Ru229 2.26", "Ru229": "C242 1.87, C244 1.88, C231 2.07, C233 2.16, C230 2.26, C232 2.26, O164 2.26"}, "bader_charges_e": {"O164": -1.48, "Ru229": 0.95}, "moments_muB": {"cell": -2.39, "O164": 0.0, "Ru229": 0.0}, "work_function_eV": 5.4, "dipole_e_Å": -0.12}]}], "not_searched": ["The layer leaves no site for addition of the face's O–H to its tmm ligand and its Ru.", "The clean face's reaction Ru(tmm)(CO)₃ → Ru(CO)₃* + tmm* wasn't searched here.", "The clean face's reaction Ru(tmm)(CO)₃ → C₇H₅O₃Ru* + H*, by C–H scission wasn't searched here.", "The clean face's reaction Ru(tmm)(CO)₃ → Ru(tmm)(CO)₂* + CO*, and then CO leaves to the gas wasn't searched here."], "rates": {"celsius": [150, 250, 350], "gas_pressure_Pa": 10, "log10_collisions_with_a_site_per_second": [4.2, 4.2, 4.1], "the_whole_molecule": {"vibrations": "estimated", "entropy_of_adsorption_J_per_mol_K_at_250_C_and_1_bar": -184, "desorption": {"log10_prefactor_per_second_at_250_C": 17.6, "arrhenius_activation_energy_eV_at_250_C": {"r²SCAN+rVV10": 0.61, "rev-vdW-DF2": 0.47, "optB88-vdW": 0.76}, "log10_rate_constant_per_second": {"r²SCAN+rVV10": [10.2, 11.7, 12.6], "rev-vdW-DF2": [11.9, 13.0, "at once"], "optB88-vdW": [8.5, 10.2, 11.4], "spread": [3.4, 2.8, null]}}, "log10_share_of_sites_taken_if_it_did_not_react": {"r²SCAN+rVV10": [-6.0, -7.5, -8.4], "rev-vdW-DF2": [-7.7, -8.9, -9.6], "optB88-vdW": [-4.3, -6.1, -7.3], "spread": [3.4, 2.8, 2.3]}}, "reactions": [{"equation": "Ru(tmm)(CO)₃ → Ru(tmm)(CO)₂* + CO"}, {"equation": "[C₄H₁₁O₃P]* + Ru(tmm)(CO)₃ → [C₄H₁₁O₃P]Ru(tmm)(CO)₂* + CO, where the inhibitor's group is in square brackets", "vibrations": "estimated", "over_its_transition_state_from_the_bound_molecule": {"log10_prefactor_per_second_at_250_C": 12.9, "arrhenius_activation_energy_eV_at_250_C": {"r²SCAN+rVV10": 1.7, "rev-vdW-DF2": 2.01, "optB88-vdW": 1.82}, "log10_rate_constant_per_second": {"r²SCAN+rVV10": [-7.4, -3.5, -0.9], "rev-vdW-DF2": [-11.1, -6.5, -3.4], "optB88-vdW": [-8.8, -4.7, -1.8], "spread": [3.7, 3.0, 2.5]}}, "log10_reverse_rate_constant_per_second": {"r²SCAN+rVV10": [5.1, 6.5, 7.4], "rev-vdW-DF2": [5.0, 6.4, 7.4], "optB88-vdW": [5.1, 6.5, 7.5], "spread": [0.1, 0.1, 0.1]}, "desorption_of_its_by_product": {"log10_prefactor_per_second_at_250_C": 15.4, "arrhenius_activation_energy_eV_at_250_C": {"r²SCAN+rVV10": 0.34, "rev-vdW-DF2": 0.28, "optB88-vdW": 0.36}, "log10_rate_constant_per_second": {"r²SCAN+rVV10": [11.3, 12.1, 12.6], "rev-vdW-DF2": [12.0, 12.6, 13.1], "optB88-vdW": [11.0, 11.8, 12.4], "spread": [1.0, 0.8, 0.7]}}, "log10_chance_that_a_colliding_molecule_reacts_before_it_leaves": {"r²SCAN+rVV10": [-17.6, -15.2, -13.4], "rev-vdW-DF2": [-23.0, -19.5, -17.1], "optB88-vdW": [-17.3, -14.9, -13.2], "spread": [5.7, 4.6, 3.9]}, "log10_rate_per_site_per_second_if_it_were_the_only_reaction": {"r²SCAN+rVV10": [-13.4, -11.0, -9.3], "rev-vdW-DF2": [-18.8, -15.3, -13.0], "optB88-vdW": [-13.1, -10.7, -9.1], "spread": [5.7, 4.6, 3.9]}}]}}, "on_the_layer_with_one_molecule_missing": {"doubts": ["Some of these results are doubtful; see the notes after them."], "the_layer_alone": {"room_above_the_roomiest_site_Å": 2.8, "moments_muB": {"cell": -1.53}, "work_function_eV": 5.16, "cell's_moment_by_method_muB": {"r²SCAN+rVV10": 1.5, "rev-vdW-DF2": 0.0, "optB88-vdW": 0.0}, "dipole_e_Å": 0.09}, "binding": {"value": {"quantity": "adsorption energy of the whole precursor, which is negative where it binds", "eV": {"r²SCAN+rVV10": -0.59, "optB88-vdW": -0.78, "rev-vdW-DF2": -0.51}, "agreement": "The slab's 3 methods with dispersion agree on the sign, and span 0.27 eV, or 46% of r²SCAN+rVV10's value."}, "held_by": "no bond or hydrogen bond, going by distances", "shortest_distances_Å": {"its O to an inhibitor's H": 2.55}, "height_of_its_Ru_above_the_undisturbed_layer's_highest_heavy_atom_Å": 0.4, "bader_charge_of_the_bound_molecule_e": -0.01, "notes": ["In optB88-vdW the atoms' moments differ much from r²SCAN+rVV10's in the bound precursor and the layer alone.", "In rev-vdW-DF2 the atoms' moments differ much from r²SCAN+rVV10's in the bound precursor and the layer alone."], "notes_on_the_results": {"doubts": ["The search met a form of the layer that lies 0.54 eV below the one that it was given, and its energies count from that."]}}, "reactions": [{"sort": "addition of the face's O–H to its tmm ligand and its Ru", "equation": "O–H* + Ru(tmm)(CO)₃ → O–Ru(CO)₃(tmm·H)*"}, {"sort": "loss of its CO to the gas", "equation": "Ru(tmm)(CO)₃ → Ru(tmm)(CO)₂* + CO"}, {"sort": "an attack at a lone pair of the inhibitor's O", "equation": "[C₄H₁₁O₃P]* + Ru(tmm)(CO)₃ → [C₄H₁₁O₃P]Ru(tmm)(CO)₂* + CO"}], "not_searched": ["The clean face's reaction Ru(tmm)(CO)₃ → Ru(CO)₃* + tmm* wasn't searched here.", "The clean face's reaction Ru(tmm)(CO)₃ → C₇H₅O₃Ru* + H*, by C–H scission wasn't searched here.", "The clean face's reaction Ru(tmm)(CO)₃ → Ru(tmm)(CO)₂* + CO*, and then CO leaves to the gas wasn't searched here."], "rates": {"celsius": [150, 250, 350], "gas_pressure_Pa": 10, "log10_collisions_with_a_site_per_second": [4.2, 4.2, 4.1], "the_whole_molecule": {"vibrations": "estimated", "entropy_of_adsorption_J_per_mol_K_at_250_C_and_1_bar": -184, "desorption": {"log10_prefactor_per_second_at_250_C": 17.6, "arrhenius_activation_energy_eV_at_250_C": {"r²SCAN+rVV10": 0.48, "optB88-vdW": 0.66}, "log10_rate_constant_per_second": {"r²SCAN+rVV10": [11.8, 13.0, "at once"], "rev-vdW-DF2": [12.8, "at once", "at once"], "optB88-vdW": [9.6, 11.2, 12.2], "spread": [3.2, null, null]}}, "log10_share_of_sites_taken_if_it_did_not_react": {"r²SCAN+rVV10": [-7.6, -8.8, -9.5], "rev-vdW-DF2": [-8.6, -9.6, -10.2], "optB88-vdW": [-5.4, -7.0, -8.1], "spread": [3.2, 2.6, 2.1]}}, "reactions": [{"equation": "O–H* + Ru(tmm)(CO)₃ → O–Ru(CO)₃(tmm·H)*"}, {"equation": "Ru(tmm)(CO)₃ → Ru(tmm)(CO)₂* + CO"}, {"equation": "[C₄H₁₁O₃P]* + Ru(tmm)(CO)₃ → [C₄H₁₁O₃P]Ru(tmm)(CO)₂* + CO, where the inhibitor's group is in square brackets", "vibrations": "estimated", "over_its_transition_state_from_the_bound_molecule": {"log10_prefactor_per_second_at_250_C": 12.5, "arrhenius_activation_energy_eV_at_250_C": {"r²SCAN+rVV10": 1.75, "rev-vdW-DF2": 1.87, "optB88-vdW": 1.72}, "log10_rate_constant_per_second": {"r²SCAN+rVV10": [-8.3, -4.3, -1.6], "rev-vdW-DF2": [-9.7, -5.5, -2.6], "optB88-vdW": [-7.9, -4.0, -1.4], "spread": [1.8, 1.5, 1.2]}}, "log10_reverse_rate_constant_per_second": {"r²SCAN+rVV10": [6.4, 7.4, 8.2], "rev-vdW-DF2": [5.2, 6.5, 7.4], "optB88-vdW": [5.9, 7.0, 7.8], "spread": [1.2, 0.9, 0.8]}, "desorption_of_its_by_product": "at once", "log10_chance_that_a_colliding_molecule_reacts_before_it_leaves": {"r²SCAN+rVV10": [-20.1, -17.3, -15.3], "rev-vdW-DF2": [-22.6, -19.2, -16.9], "optB88-vdW": [-17.6, -15.2, -13.6], "spread": [5.0, 4.0, 3.3]}, "log10_rate_per_site_per_second_if_it_were_the_only_reaction": {"r²SCAN+rVV10": [-15.9, -13.1, -11.1], "rev-vdW-DF2": [-18.3, -15.1, -12.8], "optB88-vdW": [-13.4, -11.0, -9.4], "spread": [4.9, 4.1, 3.4]}}]}, "notes_on_the_results": {"doubts": ["The program warned of the electronic state or energy of the layer alone (unconfirmed state).", "The precursor reacts much more slowly here than on the full layer. That layer's easiest path was tried here too, less the missing molecule, and did worse than there. A real gap has full layer around it, so this doesn't show that it blocks better."]}}, "notes_on_the_results": {"doubts": ["This is one patch of 1.6 nm², whose sites differ from each other and from other patches', and it has many forms of much the same energy. Its thickness and oxygen content were set, and not calculated. In r²SCAN+rVV10 some of its Ru have weak moments, which weren't checked against a measurement."]}, "run_times": ["annealing of the layer with the learned potential PET-MAD and D3(BJ), 2 runs (212 to 228 atoms): 1,287 to 2,211 s each on 16 vCPUs (AMD EPYC).", "search for the precursor's poses on the layer with the learned potential PET-MAD and D3(BJ), 2 runs (229 to 245 atoms): 926 to 1,371 s each on 16 vCPUs (AMD EPYC, Intel Xeon).", "search for the precursor's reaction in the layer with the learned potential PET-MAD and D3(BJ), 5 runs (229 to 245 atoms): 2,477 to 4,464 s each on 16 vCPUs (AMD EPYC, Intel Xeon).", "r²SCAN+rVV10 relaxation of a molecule in the DFT code, with the learned potential PET-MAD choosing the steps, 2 runs (2 to 17 atoms): 14 to 42 s each on 8 vCPUs (AMD EPYC).", "r²SCAN+rVV10 single point of a molecule in the DFT code, with a search for lower electronic states, 2 runs (2 to 17 atoms): 18 to 45 s each on 8 vCPUs (AMD EPYC).", "r²SCAN+rVV10 relaxation, with the learned potential PET-MAD choosing the steps, 13 runs (227 to 245 atoms): 1,762 to 8,074 s each on 16 vCPUs (AMD EPYC, Intel Xeon).", "anneals by molecular dynamics, and relaxations with a learned potential, and not DFT, 5 runs (229 to 245 atoms): 94 to 181 s each on one shared H100.", "r²SCAN+rVV10 single point, with a search for lower electronic states, 18 runs (212 to 245 atoms): 1,705 to 10,635 s each on 16 vCPUs (Intel Xeon).", "a run of the DFT code that needed more memory, 6 runs (212 to 228 atoms): 1,659 to 8,088 s each on 16 vCPUs (AMD EPYC, Intel Xeon).", "r²SCAN+rVV10 relaxation, with the learned potential PET-MAD choosing the steps, 6 runs (212 to 228 atoms): 809 to 1,661 s each on 32 vCPUs (AMD EPYC, Intel Xeon).", "r²SCAN+rVV10 held relaxation, with the learned potential PET-MAD choosing the steps, 3 runs (229 to 245 atoms): 2,884 to 9,701 s each on 16 vCPUs (Intel Xeon).", "r²SCAN+rVV10 search for a saddle in the DFT code, with the learned potential PET-MAD choosing the steps, 6 runs (229 to 245 atoms): 2,881 to 6,007 s each on 16 vCPUs (AMD EPYC, Intel Xeon).", "rev-vdW-DF2 single point, with a search for lower electronic states, 15 runs (212 to 245 atoms): 652 to 2,799 s each on 16 vCPUs (AMD EPYC, Intel Xeon).", "optB88-vdW single point, with a search for lower electronic states, 15 runs (212 to 245 atoms): 606 to 2,322 s each on 16 vCPUs (AMD EPYC, Intel Xeon).", "rev-vdW-DF2 single point of a molecule in the DFT code, with a search for lower electronic states, 2 runs (2 to 17 atoms): 12 to 36 s each on 8 vCPUs (AMD EPYC).", "optB88-vdW single point of a molecule in the DFT code, with a search for lower electronic states, 2 runs (2 to 17 atoms): 10 to 38 s each on 8 vCPUs (AMD EPYC)."]}